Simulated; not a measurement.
{"formula": "Rb2CdSnTe4", "space_group": "I-42m", "property": "band gap under pressure", "method": {"name": "r²SCAN+rVV10, from cells of slightly less and more volume with the shape and atoms relaxed, at 0 K", "program": "dft", "known_error": "In our tests of r²SCAN on nine mostly stiff crystals without moments, the gap's dE/d ln V was on average 1.0 eV from the measured one and its dE/dP 7 meV per GPa, though a soft crystal's error per GPa can be many times that."}, "notes": ["The slopes leave out spin–orbit coupling, which can change them.", "The remaining notes are on the crystal's structure and ground state.", "Without spin–orbit coupling, a narrow gap in r²SCAN+rVV10 of a compound of Sb, Te, Hg or Tl can be too wide as well as too narrow.", "With spin–orbit coupling a gap in r²SCAN+rVV10 is usually too narrow, so it needn't be nearer the real one than the gap without."], "caution": "Some of these results are doubtful; see the notes after them.", "structure": {"cell": {"a": 8.808, "c": 7.396}, "sites": [["Rb", "4c", 0, 0.5, 0], ["Cd", "2a", 0, 0, 0], ["Sn", "2b", 0, 0, 0.5], ["Te", "8i", 0.1719, 0.1719, 0.2606]], "relaxed_in": "r²SCAN+rVV10", "starting_structure": "a calculated one, made by putting other elements into a structure from the Materials Project or the Crystallography Open Database and relaxing it with the learned potential PET-OMat"}, "values": {"gap_slope_with_pressure_meV_per_GPa": -76.1, "gap_slope_with_log_volume_eV": 1.51, "least_direct_gap_slope_with_log_volume_eV": 0.82, "hydrostatic_bulk_modulus_GPa": 19.9}, "ground_state": {"method": "r²SCAN+rVV10", "program": "dft", "energy_above_hull_meV_per_atom": 0, "band_gap_eV": 1.09, "band_gap_with_spin_orbit_eV": 0.87, "magnetic_order": "none"}, "notes_on_the_results": {"notes": ["With 2% less and more volume (steps of 0.02 in ln V), and the shape and atoms relaxed, the pressure changes by +0.42 and −0.38 GPa, which is a bulk modulus of 19.9 GPa. Each 1% of volume changes a by 0.38% and c by 0.24%.", "The r²SCAN+rVV10 gap changes by −30 meV when squeezed and by +30 meV when stretched, so dE/d ln V is 1.51 eV and dE/dP is −76.1 meV per GPa.", "The least direct gap changes by −16 meV when squeezed and by +17 meV when stretched, so its dE/d ln V is 0.82 eV and its dE/dP is −41.4 meV per GPa.", "A slope of under 1 eV in the volume is within the method's error, so even its sign is unsure."]}, "run_times": {"this_property": ["r²SCAN+rVV10 relaxation in a fixed cell, 5 runs (8 atoms, 5×5×5 k-mesh): from 11 s (1 step) to 20 s (4 steps) on 16 vCPUs (Intel Xeon), summing to 73 s.", "r²SCAN+rVV10 single point with band energies, 3 runs (8 atoms, 32 k-points, bands at 16 k-points): 15 s each on 4 vCPUs (Intel Xeon), summing to 45 s.", "Together these used 22 vCPU-minutes."]}}